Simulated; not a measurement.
{"material": "amorphous SiO₂/largely crystalline HfO₂ with an oxide layer of 50% Ga and 50% Ti", "family": "dipole layers between amorphous silica and largely crystalline hafnia", "design": {"dopant": "Ga", "codopant": "Ti", "share": 50}, "added_cations_1e14_per_cm2": {"Ga": 3.63, "Ti": 3.63}, "method": "Learned potentials made this structure. NEP89 quenched the two films, and PET-MAD relaxed them, and then, with every mass set to 25 u, melted the middle of the stack at 5000 K, held it at 3200 K for 4.5 ps, cooled it to 1400 K in 9 ps and then to 100 K, and relaxed it. r²SCAN at 500 eV (PAW, Γ point, dipole correction) then relaxed it for up to 12 steps, towards 0.12 eV/Å. Atoms tagged 0 stayed where the potentials put them, and those tagged 2 moved as one body. The undoped stacks' and crystalline oxides' values were calculated beforehand in the DFT code, with the same PAW files. A threshold shift is the vacuum step of a blank, which is the same stack with a layer of HfO₂, less this stack's.", "check_against_measurements": "This method missed its check: for six elements, differences between mean shifts were 0.32 V off, where 0.25 was allowed and predicting no change gives 0.44. That supports a large change's direction, and not its size. The other quantities are unchecked. No measured shift was compared for Ga. Measured with Ti alone, in other stacks: about +0.25 V for 1 nm of its oxide (Maeng et al., Applied Physics Letters 96, 082905, 2010).", "limits": "There is no silicon channel, gate metal or fixed charge, and the layer was put at the interface by hand. The potentials have no explicit long-range electrostatics. PET-MAD's energies favour large dipoles more than r²SCAN's do, so it probably exaggerates differences between layers. The slab's free faces can set its gap. The melt's height is fixed by an assumed volume for each oxide, which the added thickness mostly repeats.", "note": "This is one small glass. Its step scatters from glass to glass by 0.6 to 1.2 V, depending on the layer, so only the mean of many is a prediction. A state's shares are as the DFT code divides it among the atoms, and another division would give other shares.", "zero_of_the_shifts": "The blank only adds HfO₂ to HfO₂, which should shift nothing, yet its vacuum step lies 0.26 ± 0.05 V from that of the stack with no layer, for an unknown cause. So the zero of these shifts is unsure by about that much, and those from the blank were mostly more negative than the measured ones.", "threshold_shift_of_all_cells_V": {"mean": 0.102, "standard_error": 0.063, "cells": 127, "mean_from_the_stack_with_no_layer": 0.364}, "r2SCAN": {"vacuum_step_hafnia_less_silica_eV": -2.22, "slab_gap_eV": 3.097, "highest_filled_state_shares": {"O": 0.95, "Si": 0.02, "Hf": 0.01, "Ga": 0.02, "Ti": 0.0}, "lowest_empty_state_shares": {"O": 0.2, "Si": 0.0, "Hf": 0.04, "Ga": 0.01, "Ti": 0.75}, "threshold_shift_V": 0.72, "largest_force_left_eV_per_angstrom": 0.11, "dopants": {"Ga": {"effective_coordination_number": 3.64, "oxygen_bond_angstrom": 1.843, "share_of_its_oxygens_on_Si": 0.38, "share_of_its_oxygens_on_Hf": 0.54}, "Ti": {"effective_coordination_number": 4.29, "oxygen_bond_angstrom": 1.878, "share_of_its_oxygens_on_Si": 0.24, "share_of_its_oxygens_on_Hf": 0.82}}, "Si_O_Si_bridges": 42, "oxygens_on_one_Si": 14, "O_O_bonds": 0}, "structure_from_the_learned_potentials": {"cell_angstrom": [10.5, 10.5, 29.0], "elements": "O Si O O O O Si O O O Si O O O Si O O Si O Si O Si O O O Si O Si Si O Si Si O O O O Si O O O O O Si O O O O O Si Si Si Si O O O O O O O O Si O O Si Si Si O O Si O Si O O Hf O Hf Hf Hf Hf O Hf O Hf Hf O O Hf O Hf O Hf O Hf O O Hf O O O Hf O Hf O O O O O O O O O O Hf O O O O O O O O O O O Hf Hf Hf O Hf O O Hf O O O O Hf O Hf O Hf O O O O O Ga O O O O Ti Ti O O Ti O O Ga O O O Ga O Ti Ga", "tags": "0101000010011010010001010111010000100011110111101101010110111110100100111122112212211212121122221111122122211221212221111222122111121211122221211111111111111111111111", "positions_angstrom": [[2.121, 7.28, 5.36], [6.597, 8.864, 10.03], [10.264, 1.556, 8.095], [6.392, 9.566, 14.672], [2.691, 8.242, 7.85], [8.355, 8.876, 6.915], [4.831, 10.38, 6.244], [0.05, 10.174, 6.134], [4.049, 0.457, 12.628], [6.27, 8.581, 8.483], [0.687, 0.964, 6.871], [9.475, 4.98, 18.225], [1.602, 2.564, 9.892], [10.127, 7.461, 5.731], [1.998, 6.482, 11.173], [0.096, 8.623, 8.147], [5.405, 4.219, 6.51], [4.585, 5.323, 10.198], [1.073, 3.748, 7.7], [0.381, 2.865, 8.854], [3.674, 9.359, 5.665], [8.9, 3.636, 11.08], [3.021, 3.514, 5.837], [7.228, 7.52, 10.656], [0.8, 4.905, 5.376], [0.022, 2.526, 16.635], [8.048, 4.446, 14.991], [2.703, 1.193, 13.243], [0.868, 6.426, 5.944], [2.425, 2.521, 12.319], [1.425, 3.586, 6.125], [3.498, 0.993, 8.466], [4.831, 1.484, 5.77], [4.603, 10.494, 7.836], [7.632, 10.127, 10.108], [6.742, 6.724, 6.753], [9.913, 8.779, 6.685], [4.023, 2.496, 8.068], [3.466, 0.648, 10.038], [3.821, 3.907, 10.425], [10.375, 3.089, 15.11], [9.334, 3.465, 12.682], [6.857, 8.356, 6.997], [5.711, 5.433, 11.339], [3.523, 6.499, 10.563], [9.895, 3.716, 9.802], [0.914, 3.567, 17.546], [1.055, 6.288, 7.563], [7.135, 6.167, 11.538], [9.009, 3.275, 14.249], [1.317, 7.613, 8.452], [0.865, 0.387, 18.387], [0.813, 2.128, 5.722], [1.703, 7.276, 12.536], [2.126, 0.716, 7.614], [5.236, 9.295, 10.838], [8.197, 5.068, 11.009], [6.137, 9.443, 6.001], [8.146, 2.261, 10.725], [1.185, 7.252, 10.0], [4.614, 0.278, 11.137], [1.605, 4.893, 11.331], [7.371, 6.541, 13.063], [5.452, 5.758, 7.123], [7.39, 0.902, 11.093], [3.242, 7.932, 6.332], [4.287, 6.706, 6.516], [5.834, 1.324, 10.966], [4.372, 2.923, 6.525], [5.309, 5.519, 8.73], [2.363, 3.467, 11.018], [8.069, 1.972, 14.71], [4.244, 9.735, 19.939], [7.768, 6.009, 18.466], [2.592, 3.369, 21.619], [4.343, 4.783, 22.105], [4.463, 5.67, 17.851], [9.566, 3.298, 19.478], [4.342, 10.03, 22.118], [6.097, 5.895, 21.824], [4.194, 0.408, 18.323], [9.591, 3.365, 21.623], [0.842, 4.78, 22.105], [2.455, 8.232, 19.587], [10.136, 9.695, 17.912], [2.592, 0.643, 21.822], [5.959, 8.321, 19.573], [4.341, 8.656, 23.59], [9.804, 8.437, 16.169], [7.838, 3.408, 23.577], [8.114, 0.655, 18.358], [6.426, 4.47, 17.743], [9.593, 2.114, 23.207], [2.592, 8.617, 21.635], [4.339, 3.411, 23.575], [0.844, 10.029, 22.118], [0.761, 7.16, 19.323], [6.338, 1.759, 17.701], [2.273, 1.328, 18.727], [9.605, 8.462, 19.561], [2.376, 9.512, 17.947], [7.844, 4.781, 22.108], [0.842, 6.215, 23.635], [8.104, 9.867, 19.943], [4.343, 0.972, 23.635], [6.09, 3.371, 21.621], [6.09, 8.618, 21.635], [3.487, 8.114, 14.381], [7.769, 4.568, 19.991], [0.843, 0.971, 23.636], [0.845, 3.409, 23.575], [4.502, 9.783, 16.519], [2.593, 7.362, 23.214], [4.508, 4.566, 19.772], [7.848, 6.215, 23.638], [9.592, 0.638, 21.827], [6.095, 0.643, 21.824], [0.857, 4.169, 20.006], [7.706, 7.276, 20.008], [9.33, 9.349, 14.403], [3.782, 3.646, 17.303], [9.594, 5.893, 21.82], [9.591, 8.614, 21.633], [4.342, 6.216, 23.634], [6.109, 3.15, 19.45], [7.841, 10.028, 22.12], [6.093, 2.119, 23.205], [1.25, 8.858, 15.413], [2.689, 3.399, 19.139], [8.01, 10.113, 16.475], [0.914, 9.764, 19.964], [2.593, 2.119, 23.204], [2.864, 1.714, 14.764], [2.591, 5.895, 21.819], [7.806, 2.077, 19.768], [6.105, 7.135, 17.867], [6.863, 3.029, 16.182], [7.843, 0.97, 23.64], [9.594, 7.361, 23.214], [0.843, 8.656, 23.59], [6.094, 7.364, 23.216], [4.207, 7.228, 19.451], [7.838, 8.655, 23.591], [8.934, 7.583, 17.903], [4.454, 2.026, 19.525], [10.186, 1.36, 19.149], [3.762, 6.326, 14.798], [2.882, 4.808, 14.657], [7.807, 0.389, 12.564], [7.776, 7.531, 15.771], [5.427, 5.927, 15.507], [0.715, 5.647, 17.913], [7.97, 10.473, 14.299], [8.944, 2.489, 17.28], [5.351, 2.95, 15.126], [6.528, 8.966, 16.342], [3.405, 7.091, 16.756], [2.496, 5.422, 18.443], [7.1, 6.14, 14.758], [0.683, 1.068, 16.796], [0.381, 6.639, 16.507], [1.609, 10.494, 13.099], [3.566, 3.29, 15.385], [6.236, 9.808, 18.252], [3.007, 8.735, 16.161], [1.836, 8.765, 13.552]]}, "structure_after_r2SCAN": {"cell_angstrom": [10.5, 10.5, 29.0], "elements": "O Si O O O O Si O O O Si O O O Si O O Si O Si O Si O O O Si O Si Si O Si Si O O O O Si O O O O O Si O O O O O Si Si Si Si O O O O O O O O Si O O Si Si Si O O Si O Si O O Hf O Hf Hf Hf Hf O Hf O Hf Hf O O Hf O Hf O Hf O Hf O O Hf O O O Hf O Hf O O O O O O O O O O Hf O O O O O O O O O O O Hf Hf Hf O Hf O O Hf O O O O Hf O Hf O Hf O O O O O Ga O O O O Ti Ti O O Ti O O Ga O O O Ga O Ti Ga", "tags": "0101000010011010010001010111010000100011110111101101010110111110100100111122112212211212121122221111122122211221212221111222122111121211122221211111111111111111111111", "positions_angstrom": [[2.121, 7.28, 5.36], [6.659, 8.882, 9.996], [10.264, 1.556, 8.095], [6.858, 9.595, 14.431], [2.691, 8.242, 7.85], [8.355, 8.876, 6.915], [4.831, 10.38, 6.244], [0.05, 10.174, 6.134], [4.152, 0.436, 12.609], [6.27, 8.581, 8.483], [0.687, 0.964, 6.871], [10.017, 4.922, 18.01], [1.566, 2.567, 9.936], [10.127, 7.461, 5.731], [2.023, 6.488, 11.15], [0.096, 8.623, 8.147], [5.405, 4.219, 6.51], [4.594, 5.335, 10.185], [1.073, 3.748, 7.7], [0.381, 2.865, 8.854], [3.674, 9.359, 5.665], [8.958, 3.678, 10.972], [3.021, 3.514, 5.837], [7.307, 7.542, 10.61], [0.8, 4.905, 5.376], [0.5, 2.463, 16.378], [8.43, 4.407, 14.849], [2.849, 1.228, 13.216], [0.868, 6.426, 5.944], [2.524, 2.55, 12.319], [1.425, 3.586, 6.125], [3.498, 0.993, 8.466], [4.831, 1.484, 5.77], [4.603, 10.494, 7.836], [7.683, 10.154, 9.988], [6.742, 6.724, 6.753], [9.913, 8.779, 6.685], [4.023, 2.496, 8.068], [3.545, 0.688, 10.051], [3.832, 3.919, 10.41], [10.782, 3.034, 14.857], [9.568, 3.462, 12.499], [6.857, 8.356, 6.997], [5.715, 5.49, 11.33], [3.531, 6.511, 10.529], [9.909, 3.827, 9.688], [1.422, 3.518, 17.233], [1.055, 6.288, 7.563], [7.157, 6.195, 11.484], [9.378, 3.247, 14.074], [1.317, 7.613, 8.452], [1.392, 0.309, 18.132], [0.813, 2.128, 5.722], [1.784, 7.294, 12.522], [2.126, 0.716, 7.614], [5.321, 9.307, 10.833], [8.194, 5.07, 10.99], [6.137, 9.443, 6.001], [8.198, 2.317, 10.592], [1.184, 7.26, 10.005], [4.715, 0.291, 11.118], [1.622, 4.907, 11.337], [7.394, 6.59, 13.001], [5.452, 5.758, 7.123], [7.524, 0.923, 10.987], [3.242, 7.932, 6.332], [4.287, 6.706, 6.516], [5.958, 1.318, 11.024], [4.372, 2.923, 6.525], [5.309, 5.519, 8.73], [2.382, 3.484, 11.016], [8.482, 1.922, 14.535], [4.774, 9.667, 19.67], [8.289, 5.911, 18.239], [3.123, 3.264, 21.363], [4.873, 4.678, 21.849], [4.959, 5.621, 17.597], [10.085, 3.203, 19.221], [4.873, 9.925, 21.862], [6.628, 5.79, 21.569], [4.692, 0.393, 18.098], [10.122, 3.26, 21.367], [1.373, 4.675, 21.849], [2.983, 8.172, 19.309], [10.605, 9.632, 17.69], [3.123, 0.538, 21.566], [6.495, 8.236, 19.324], [4.872, 8.551, 23.334], [10.239, 8.38, 15.947], [8.369, 3.302, 23.322], [8.65, 0.557, 18.118], [6.943, 4.376, 17.498], [10.124, 2.009, 22.951], [3.122, 8.512, 21.379], [4.87, 3.306, 23.32], [1.374, 9.924, 21.862], [1.295, 7.105, 19.029], [6.771, 1.645, 17.461], [2.785, 1.299, 18.483], [10.126, 8.361, 19.312], [2.825, 9.54, 17.705], [8.375, 4.676, 21.852], [1.373, 6.11, 23.38], [8.61, 9.766, 19.7], [4.874, 0.867, 23.379], [6.62, 3.266, 21.365], [6.621, 8.513, 21.379], [3.809, 8.094, 14.161], [8.291, 4.463, 19.742], [1.374, 0.866, 23.381], [1.376, 3.304, 23.32], [4.995, 9.732, 16.308], [3.124, 7.257, 22.958], [5.03, 4.491, 19.539], [8.379, 6.11, 23.383], [10.123, 0.533, 21.571], [6.625, 0.538, 21.569], [1.383, 4.055, 19.753], [8.251, 7.175, 19.779], [9.776, 9.205, 14.126], [4.324, 3.564, 17.094], [10.124, 5.788, 21.565], [10.121, 8.509, 21.378], [4.873, 6.111, 23.378], [6.62, 3.067, 19.205], [8.372, 9.923, 21.864], [6.624, 2.014, 22.95], [1.651, 8.874, 15.313], [3.211, 3.342, 18.925], [8.535, 10.052, 16.205], [1.433, 9.686, 19.721], [3.124, 2.014, 22.948], [3.154, 1.735, 14.72], [3.122, 5.79, 21.564], [8.311, 1.977, 19.504], [6.612, 7.007, 17.689], [7.225, 2.915, 15.951], [8.374, 0.864, 23.384], [10.125, 7.256, 22.958], [1.374, 8.551, 23.334], [6.625, 7.259, 22.96], [4.713, 7.166, 19.229], [8.369, 8.55, 23.336], [9.424, 7.5, 17.654], [4.966, 1.948, 19.341], [10.712, 1.276, 18.921], [4.108, 6.323, 14.607], [3.251, 4.798, 14.495], [8.186, 0.398, 12.366], [8.139, 7.488, 15.57], [5.732, 5.87, 15.438], [1.231, 5.566, 17.598], [8.465, 10.413, 14.063], [9.446, 2.433, 17.073], [5.758, 2.954, 14.818], [6.993, 8.958, 16.09], [3.815, 7.13, 16.611], [3.003, 5.339, 18.188], [7.417, 6.047, 14.666], [1.143, 1.001, 16.56], [0.83, 6.558, 16.213], [1.723, 10.559, 13.102], [3.985, 3.285, 15.2], [6.793, 9.701, 17.983], [3.465, 8.74, 15.932], [2.017, 8.812, 13.437]]}, "run_times": ["melt and quench of 2 cells with the learned potential PET-MAD, 64 runs (166 atoms): 3,446 to 5,649 s each on 4 vCPUs (AMD EPYC).", "r²SCAN relaxation, 128 runs (166 atoms): 92 to 744 s each on 16 vCPUs (AMD EPYC, Intel Xeon).", "HSE06 single point, 4 runs (166 atoms): 446 to 1,304 s each on 16 vCPUs (AMD EPYC, Intel Xeon)."]}